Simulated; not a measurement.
{"formula": "MnTi2SbO8", "space_group": "Cmmm", "property": "band gap and magnetic moments under pressure", "method": {"name": "r²SCAN+U (U = 1.7 eV on Mn and 1.4 eV on Ti), from cells of slightly less and more volume with the shape and atoms relaxed, at 0 K", "program": "dft", "known_error": "In our tests of r²SCAN on nine mostly stiff crystals without moments, the gap's dE/d ln V was on average 1.0 eV from the measured one and its dE/dP 7 meV per GPa, though a soft crystal's error per GPa can be many times that, and those tests say nothing of a magnet's slopes."}, "notes": ["The slopes leave out spin–orbit coupling, which can change them.", "The remaining notes are on the crystal's structure and ground state.", "In our tests on oxides, the gap in r²SCAN with a U missed measured ones by 0.5 eV on average, and was about as often too wide as too narrow.", "r²SCAN+U can choose the wrong magnetic order, or give one to a crystal that really has none."], "values": {"gap_slope_with_pressure_meV_per_GPa": -15.3, "gap_slope_with_log_volume_eV": 3.05, "least_direct_gap_slope_with_log_volume_eV": 2.99, "log_moment_slope_with_log_volume": 0.31, "hydrostatic_bulk_modulus_GPa": 199}, "structure": {"cell": {"a": 6.547, "b": 6.652, "c": 5.97}, "sites": [["Mn", "2a", 0, 0, 0], ["Ti", "4l", 0, 0.5, 0.2388], ["Sb", "2d", 0, 0, 0.5], ["O", "4i", 0, 0.3161, 0], ["O", "4j", 0, 0.3038, 0.5], ["O", "8o", 0.1946, 0, 0.2475]], "relaxed_in": "r²SCAN+U (U = 1.7 eV on Mn and 1.4 eV on Ti)", "starting_structure": "a calculated one from the Alexandria database"}, "ground_state": {"method": "r²SCAN+U", "program": "dft", "energy_above_hull_meV_per_atom": 7, "band_gap_eV": 1.2, "band_gap_with_spin_orbit_eV": 1.19, "magnetic_order": "antiferromagnetic"}, "notes_on_the_results": {"notes": ["With 2% less and more volume (steps of 0.02 in ln V), and the shape and atoms relaxed, in the same magnetic order, the pressure changes by +4.18 and −3.77 GPa, which is a bulk modulus of 199 GPa. Each 1% of volume changes a by 0.37%, b by 0.44% and c by 0.19%.", "The r²SCAN+U gap changes by −62 meV when squeezed and by +60 meV when stretched, so dE/d ln V is 3.05 eV and dE/dP is −15.3 meV per GPa.", "The least direct gap changes by −61 meV when squeezed and by +59 meV when stretched, so its dE/d ln V is 2.99 eV and its dE/dP is −15.0 meV per GPa.", "The integral of the spin density's size, which is 0.35 μB per atom, changes by −0.61% when squeezed and by +0.61% when stretched, so d ln m/d ln V is 0.31."]}, "run_times": {"this_property": ["r²SCAN+U relaxation in a fixed cell, 7 runs (24 atoms, 144 k-points, spin-polarised): from 49 s to 1.9 min (both of those: 4 steps) on 16 vCPUs (Intel Xeon), summing to 8.0 min.", "r²SCAN+U single point with band energies, 3 runs (24 atoms, 144 k-points, spin-polarised): from 43 s (bands at 55 k-points) to 60 s (bands at 42 k-points) on 16 vCPUs (Intel Xeon), summing to 2.5 min.", "Together these used 2.8 vCPU-hours."]}}